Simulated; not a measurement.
{"formula": "In2Te3", "space_group": "I4_1md", "property": "point defect", "of": {"defect": "F on Te's site", "site": ["Te", "8b", 0, 0.2385, 0.2251]}, "method": {"name": "r²SCAN+rVV10 supercell at one k-point, searched from several starting structures in PBEsol, corrected for its size, and set against HSE06's band edges", "program": "VASP 6.6.1, with our DFT code for the band edges and the permittivity, and pydefect 0.10.1 for the correction"}, "notes": ["Charges from +1 to −1 were calculated, in a supercell of 50 atoms whose images lie 12.4 Å apart. There, at one mean-value k-point, away from Γ, VASP relaxed 13 defect structures with PBEsol, and then, with r²SCAN+rVV10, the best at each charge that the defect held. A relaxation stops, often at its first step in the second functional, once it is predicted to gain under 4 meV more in the first or 8 meV in the second, and that gain is counted. One that runs out of steps may have up to 50 meV left. The size correction (after Kumagai and Oba) uses a static permittivity of 8.1 to 9.8 by axis. Of two sites it is on the one that is lowest at a charge of +1, by 0.16 eV in PBEsol. Its other charges were started only there, and on another site its levels may differ.", "F₂ is taken as no richer than at 1000 K and 1 bar, and all else is at 0 K.", "Only the nearest neighbours are listed, so longer bonds may be left out.", "The remaining notes are on the crystal's structure and ground state.", "The gap in r²SCAN+rVV10 is typically 20 to 30% too narrow, by our tests.", "With spin–orbit coupling a gap in r²SCAN+rVV10 is usually too narrow, so it needn't be nearer the real one than the gap without."], "caution": "Some of these results are doubtful; see the notes after them.", "values": {"host_band_gap_eV": 1.92, "stable_charges": [1, -1], "transition_levels": [{"charges": "+1/-1", "above_valence_band_eV": 0.84, "below_conduction_band_eV": 1.08}], "formation_energy_with_fermi_level_at_valence_band_top_eV": {"+1": 0.44, "-1": 2.11}, "formation_energy_with_fermi_level_in_mid_gap_eV": 1.16, "growth_for_these_energies": {"favours_the_defect": "most", "chemical_potentials_from_elements_at_0_K_eV": {"F": -3.46, "Te": -0.05}, "in_equilibrium_with": ["the phases into which the crystal would decompose, in its place", "solid In₇Te₁₀ from the Materials Project", "solid In₂Te₅ (structure by analogy)", "solid InF₃ from the Materials Project"]}}, "structure": {"cell": {"a": 8.071, "c": 12.424}, "sites": [["In", "8b", 0, 0.2342, 0], ["Te", "4a", 0, 0, 0.6119], ["Te", "8b", 0, 0.2385, 0.2251]], "relaxed_in": "r²SCAN+rVV10", "starting_structure": "a calculated one from the Alexandria database"}, "ground_state": {"method": "r²SCAN+rVV10", "program": "our DFT code", "energy_above_hull_meV_per_atom": 39, "magnetic_order": "none"}, "notes_on_the_results": {"notes": ["Aligned by the mean electrostatic potential, HSE06's valence-band top lies 0.21 eV below r²SCAN+rVV10's, and its conduction-band bottom 0.22 eV above r²SCAN+rVV10's, whose gap is 1.48 eV with the supercell's settings. These values leave out spin–orbit coupling, which narrows the ground state's gap by 0.21 eV. Unless it is said below, a deep level stays put while those edges move, so its depth changes by that edge's shift.", "The level (+1/−1) takes more than one electron at once (negative U), and there the charge 0 lies 0.21 eV higher with its hole self-trapped (and its self-interaction taken out).", "At a charge of +1, it has 2 In at 2.16 Å, where Te had 3 In at 2.80 to 2.85 Å (of which 1 In is now 3.83 Å away), and lies 1.3 Å off the site, and one In atom has moved 0.9 Å away from the defect's site. At a charge of −1, it has 2 In at 2.10 to 2.31 Å, where Te had 3 In at 2.80 to 2.85 Å (of which 1 In is now 3.34 Å away), and lies 1.5 Å off the site, and 2 In atoms have moved 0.7 to 0.8 Å off their sites.", "These energies put the crystal 33 meV per atom above its competing phases of other formulas, so it is taken as level with them, which narrows the chemical potentials' range or fixes them.", "The following capture's numbers are only for information, and aren't settled, since one of its two states is never stable. At a charge of 0 the defect can capture an electron from the conduction-band bottom, which frees 1.28 eV. The atoms then move, by 7.8 amu^½ Å in mass-weighted distance, and give 0.57 eV to phonons, so the emission peaks at 0.71 eV. Of that relaxation, 0.06 eV is the correction for the cell's size, mostly for the ions' polarisation beyond it. The motion and its forces are only those within the cell. By the forces that set off that motion, the phonons' mean energy is 17 meV, and so the Huang–Rhys factor is 33. That makes the band 0.23 eV wide at half its height in the cold, and 0.41 eV at 300 K. The two states' parabolas cross 0.22 eV up, which is the classical barrier to capture without light. Any error in HSE06's gap passes into these energies. This capture is at the level (0/−1), 0.63 eV above the valence-band top and 1.28 eV below the conduction-band bottom. That isn't among the levels above, since the state at a charge of 0 misses being stable by 0.21 eV where it comes nearest. In that state the hole traps itself. 26% of its orbital is on one In, with 37% in all on four Te and 12% on another In, up to 4.7 Å away. The first In's 3 bonds to Te, of 2.83 to 3.01 Å, shorten by between 0.02 and 0.09 Å. The In moves 0.25 Å relative to those neighbours.", "With the Fermi level at the valence-band top, the formation energy is 1.48 eV at a charge of 0. By these runs that charge is never stable.", "The remaining notes are on the crystal's structure and ground state.", "The crystal lies 39 meV per atom above another structure of this formula, one from our own calculations in space group Cc."], "on_the_method": {"known_error": "Twenty donors' levels were 0.15 eV from measured ones on average, but the seven deeper than 0.1 eV were 0.4 off and the worst 1.4; formation energies were 0.5 eV off for Schottky and Frenkel pairs, nearly all in halides, and a like calculation of neutral oxygen vacancies was 0.8 eV off."}}, "run_times": {"this_property": ["Our DFT code, r²SCAN single point, 2 runs (10 atoms): 11 s (3×3×3 k-mesh) and 19 s (5×5×5 k-mesh) on 4 vCPUs (AMD EPYC).", "Our DFT code, r²SCAN single point with band energies, 2 runs (10 atoms, 3×3×3 k-mesh): 14 s (bands at 8 k-points) and 30 s (bands at 37 k-points) on 4 vCPUs (AMD EPYC).", "Our DFT code, HSE06 single point with band energies (10 atoms, 3×3×3 k-mesh, bands at 1 k-point): 50 s on 16 vCPUs (AMD EPYC).", "Our DFT code, r²SCAN single point with band energies (10 atoms, 75 k-points, bands at 4 k-points): 13 s on 4 vCPUs (AMD EPYC).", "Our DFT code, r²SCAN DFPT Γ-point phonons, permittivity and Born charges with their ground state (10 atoms, 75 k-points, further k-points of its own for the field's response): 72 s on 16 vCPUs (AMD EPYC).", "pydefect, finite-size charge corrections, 14 runs: 2 to 5 s each on 4 vCPUs, summing to 38 s.", "Its runs, timed or not, include those on the perfect crystal, and any on an element, but not those behind its hull of competing phases."]}}